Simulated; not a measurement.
{"step": "Ru(Me-amd)* + H* → Ru* + HMe-amd*", "abbreviations": {"HMe-amd": "N,N'-dimethylacetamidine, C4H10N2", "Me-amd": "N,N'-dimethylacetamidinate, C4H9N2"}, "face": "RuAl(100)", "about": "Part of a network of reactions for the thermal atomic layer deposition of RuAl on itself. The slab was cut from the crystal at rev-vdW-DF2's lattice (a = 2.993 Å), and is 8.8 Å thick, with its lowest 57% of atoms held and Al outermost. In rev-vdW-DF2 it had the lowest surface energy of 8 endings of 5 low-index faces that aren't polar, each in its smallest cell, at chemical potentials midway between those of the film's equilibria with its two neighbouring solids. In rev-vdW-DF2's tests of this slab with Cl, CO and an adatom, a finer k-mesh than the energies' moved an energy of adsorption by up to 0.02 eV (0.9%), a wider cell (where the site was the same) by 0.02 eV (0.9%), and more held layers by 0.02 eV (1.2%), where the percentages are of those energies' mean size.", "method": "Plane-wave PAW DFT in our DFT code. rev-vdW-DF2 made the structures and vibrations, from starts that learned potentials proposed, and r²SCAN+rVV10, optB88-vdW and RPBE are single points on those structures. optB88-vdW is close kin to rev-vdW-DF2, so their agreement shows little, and RPBE has no dispersion, so it binds large fragments too weakly. A star marks what is adsorbed. Each fragment is alone in its cell on a clean face, where a film that grows is crowded and rough. Energies are electronic, with no zero-point energy unless they say so. The slab is Al48Ru36, with its lowest 48 atoms held, in a cell of 1.07 nm² by 27.5 Å, with a dipole correction. Its k-mesh is 2×2 shifted for structures and 3×3 for energies, which are extrapolated from a Gaussian smearing of 0.2 eV. Each energy had a search for lower electronic states. rev-vdW-DF2's also tested for a magnet, and the other methods have spin only where it found one. Wavenumbers are with the slab held still, so by the reduced mass the stretch of a bond to one of its atoms is too low, by up to about half where that atom is much the lighter. Reactants and products are each at their lowest found, and apart, from runs that aren't among those timed here. Atoms count as bonded within 1.22 times the sum of their covalent radii plus 0.1 Å, and hollows of different stacking aren't told apart.", "search": "The learned potential PET-MAD began 64 scans, and refined the lowest. Another learned potential climbed from 32 copies of the lowest tops. DFT tried 3 of the lowest paths, and a lower one may exist. Moves between sites and conformers are taken to be faster than the step. One calculator jumped between all these structures, which is the likely cause of any warning on its trajectory's energy.", "known_errors": ["Against 15 barriers of small molecules on Ru, Rh, Ir and NiAl, derived from measurements (three are those of functionals that match molecular beams, one of them RPBE), the mean absolute error was 0.41 eV (46% of the mean size) in rev-vdW-DF2, 0.50 (55%) in r²SCAN+rVV10, 0.35 (39%) in optB88-vdW and 0.16 (18%) in RPBE. On average rev-vdW-DF2 put the 7 from the gas 0.56 eV (77%) too low, the 5 splittings on the surface 0.29 eV (31%) too low and the 3 recombinations 0.28 eV (22%) too high. In rev-vdW-DF2, 29 differences between them of over 0.2 eV (0.87 on average) were 58% off, and 86% had the right sign. So rev-vdW-DF2 missed our pass mark (0.2 eV and 25%, with differences under 50% off and 85% right in sign). RPBE met it. Trends between faces are barely tested. No measured case had a halogen, a precursor or a large ligand, or was on Mo or a silicide.", "In all 26 whole reactions that were checked against tabulated enthalpies (of metal halides, carbonyls and RuO₄), all four methods put the way from the gaseous precursor to the film too far uphill, by a mean 1.6 to 1.9 eV a molecule (47% to 57% of the mean size). Their spread doesn't show this error, and how it's shared among the steps is unknown.", "A random 162 steps were searched again on PET-MAD alone, about three times as hard and from another seed. In rev-vdW-DF2 its top was over 0.1 eV lower (about 14% of a typical barrier) in 24, and that much higher in 11. Only 10 of the lower ones were converged saddles that lead to the products, and those were at most 0.5 eV lower.", "As a test of the program alone, VASP made r²SCAN+rVV10 single points on the same structures for 1099 steps of smaller fragments without spin. Its barriers differed from our DFT code's by a mean 0.004 eV (0.6% of their mean size), and by at most 0.03."], "outcome": "The top is a saddle that was converged on DFT's forces, with a negative curvature along its mode. DFT relaxations from its two sides gave the structures before and after it. Those could stop at 0.05 eV/Å, so either may be a shelf and no true minimum. It's the highest point of a path of several stages, not all of which DFT followed.", "top_above_the_reactants_eV": {"rev-vdW-DF2": 1.28, "r²SCAN+rVV10": 1.35, "optB88-vdW": 1.37, "RPBE": 1.43, "range": "0.15 eV, 11% of their mean size (0.09 eV without RPBE)"}, "reaction_energy_eV": {"rev-vdW-DF2": -0.15, "r²SCAN+rVV10": 0.0, "optB88-vdW": -0.16, "RPBE": -0.18, "range": "0.18 eV, 147% of their mean size (0.16 eV without RPBE)", "signs": "too near zero to tell"}, "rates": {"about": "By transition-state theory, at kT/h over the highest in free energy of the top and the two sides, with no tunnelling, diffusion or count of equivalent paths. Where two fragments meet, a constant is per site, and is to be multiplied by both coverages. The adsorbate's atoms vibrate harmonically on a rigid slab, with imaginary modes and those under 50 cm⁻¹ raised to that, which understates the entropy of what is loosely bound.", "°C": [200, 300, 400], "forward": {"rev-vdW-DF2_zero_point_change_to_the_top_eV": -0.05, "rev-vdW-DF2_prefactor_over_the_top_at_300_°C_per_s": "2.9e+12", "log10_rate_constant_per_s": {"rev-vdW-DF2": [-0.7, 1.6, 3.2], "r²SCAN+rVV10": [-1.5, 1.0, 2.7], "optB88-vdW": [-1.6, 0.9, 2.6], "RPBE": [-2.2, 0.3, 2.2], "range": [1.5, 1.3, 1.0], "range_without_RPBE": [0.9, 0.7, 0.6]}}, "backward": {"rev-vdW-DF2_zero_point_change_to_the_top_eV": -0.21, "rev-vdW-DF2_prefactor_over_the_top_at_300_°C_per_s": "3.9e+13", "log10_rate_constant_per_s": {"rev-vdW-DF2": [0.6, 2.9, 4.6], "r²SCAN+rVV10": [1.3, 3.6, 5.1], "optB88-vdW": [-0.5, 2.0, 3.8], "RPBE": [-1.4, 1.3, 3.2], "range": [2.7, 2.3, 1.9], "range_without_RPBE": [1.8, 1.6, 1.3]}}}, "in_rev-vdW-DF2": {"apart": {"Ru(Me-amd)*": "Ru to 4 Al and 1 Ru; N to 1 Al (×2)", "H*": "H to 1 Al", "Ru*": "Ru to 4 Al and 1 Ru", "HMe-amd*": "N to 2 Al; C to 1 Al; N to 1 Al"}, "along_the_path": {"before": {"eV_against_the_top_on_the_structures_mesh": -1.25, "parting_Ru1–N6_Å": 2.36, "forming_N12–H17_Å": 3.19, "bonded": "Ru to 4 Al and 1 Ru; N to 1 Al (×2); H to 1 Al"}, "top": {"eV_against_the_top_on_the_structures_mesh": 0.0, "parting_Ru1–N6_Å": 2.3, "forming_N12–H17_Å": 1.47, "bonded": "Ru to 4 Al and 1 Ru; N to 1 Al (×2); H to 1 Al"}, "after": {"eV_against_the_top_on_the_structures_mesh": -0.93, "parting_Ru1–N6_Å": 2.53, "forming_N12–H17_Å": 1.03, "bonded": "Ru to 4 Al and 1 Ru; N to 1 Al (×2)"}}, "at_the_top": {"bonds_to_the_slab_Å": {"Ru1–Al(s)": [2.39, 2.4, 2.78, 2.79], "Ru1–Ru(s)": [2.89], "N6–Al(s)": [1.95], "N12–Al(s)": [2.01], "H17–Al(s)": [1.95]}, "own_bonds_Å": {"Ru1–N6": 2.3, "C2–N6": 1.47, "Ru1–C7": 2.12, "N6–C7": 1.41, "C7–C8": 1.51, "C7–N12": 1.43, "N12–C13": 1.48}, "bader_charge_e": -2.55, "bader_charges_e": {"Ru1": -1.1, "C2": 0.33, "N6": -1.27, "C7": 0.58, "C8": 0.02, "N12": -1.14, "C13": 0.29}, "work_function_eV": {"clean": 3.36, "with_it": 3.17}, "d_band_centre_of_the_bonded_atoms_when_clean_eV": -1.24, "largest_move_of_a_slab_atom_Å": 0.23, "wavenumbers_cm-1": "1443i 54 92 106 113 131 157 178 185 202 233 238 261 307 338 364 436 453 563 578 739 860 905 945 998 1009 1066 1069 1086 1096 1131 1212 1257 1351 1375 1390 1410 1424 1429 1435 1441 1463 2886 2898 2916 2959 2961 2980 3000 3019 3053", "structure_Å": "Ru1 0.00 0.00 1.55; C2 0.29 -2.96 2.94; H3 -0.58 -2.53 3.48; H4 -0.10 -3.79 2.32; H5 0.98 -3.41 3.68; N6 0.98 -2.01 2.08; C7 1.55 -0.87 2.71; C8 1.47 -0.79 4.22; H9 1.64 0.24 4.56; H10 0.48 -1.10 4.58; H11 2.22 -1.44 4.70; N12 2.70 -0.31 2.08; C13 3.40 0.73 2.85; H14 3.71 0.38 3.84; H15 2.78 1.63 2.96; H16 4.31 0.99 2.29; H17 3.82 -1.22 1.79; Ru(s) 0.38 -0.27 -1.30; Al(s) -1.76 -0.82 0.14; Al(s) 0.08 1.94 0.15; Al(s) 2.40 0.14 0.15; Al(s) 0.84 -2.27 0.15; Al(s) 4.90 -1.54 0.20"}}, "run_times": ["a search for a fragment's poses with the learned potential PET-MAD (100 atoms): 567 s on 16 vCPUs (AMD EPYC).", "a search for a step's saddles with the learned potential PET-MAD (101 atoms): 3,329 s on 16 vCPUs (AMD EPYC).", "rev-vdW-DF2 search for a saddle and its ends in our DFT code, with the learned potential PET-MAD choosing the steps (101 atoms): 9,685 s on 16 vCPUs (Intel Xeon).", "rev-vdW-DF2 relaxation of a slab in our DFT code (84 atoms): 28 s on 16 vCPUs (AMD EPYC).", "rev-vdW-DF2 single point on a slab in our DFT code, with a search for lower electronic states, 3 runs (84 to 101 atoms): 16 to 276 s each on 16 vCPUs (AMD EPYC).", "r²SCAN+rVV10 single point on a slab in our DFT code, with a search for lower electronic states, 2 runs (84 to 101 atoms): 105 to 146 s each on 16 vCPUs (AMD EPYC).", "optB88-vdW single point on a slab in our DFT code, with a search for lower electronic states, 2 runs (84 to 101 atoms): 30 to 52 s each on 16 vCPUs (AMD EPYC).", "RPBE single point on a slab in our DFT code, with a search for lower electronic states, 2 runs (84 to 101 atoms): 25 to 44 s each on 16 vCPUs (AMD EPYC).", "searches for saddles and their ends with a learned potential, and not DFT (101 atoms): 27 s on one shared H100.", "rev-vdW-DF2 force constants of an adsorbate by finite differences in our DFT code, 3 runs (101 atoms): 1,294 to 3,422 s each on 16 vCPUs (Intel Xeon)."]}